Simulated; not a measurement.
{"formula": "CuFeRhS4", "space_group": "P4_122", "property": "altermagnetism and spin splitting", "method": {"name": "r²SCAN", "program": "dft", "known_error": "Its classing of a given order agreed with a second analysis for all 137 antiferromagnets in our tests, and r²SCAN overstated the largest splitting by 40% in the one metal that we set against photoemission (Yang et al., arXiv:2405.12575)."}, "notes": ["These values belong to the calculated collinear order, which may well not be the real one, and another order would have others.", "The remaining notes are on the crystal's structure and ground state.", "r²SCAN's large moments can open a gap in a chalcogenide or pnictide of Fe, Co or Ni that is really a metal, as FeSe is, though a real gap may also be over twice as wide.", "r²SCAN can choose the wrong magnetic order, or give one to a crystal that really has none."], "values": {"is_altermagnet": true, "largest_spin_moment_within_a_sphere_μB": 2.06, "wave_type": "d", "mean_splitting_in_the_top_1_eV_of_filled_states_eV": 0.034, "mean_splitting_in_the_bottom_1_eV_of_empty_states_eV": 0.035, "largest_splitting_in_those_filled_states_eV": 0.247, "is_clearly_below_other_sorts_of_order": false, "best_other_order_less_best_altermagnet_meV_per_magnetic_atom": 0.7}, "structure": {"cell": {"a": 6.868, "c": 9.714}, "sites": [["Cu", "4c", 0.2533, 0.2533, 0.375], ["Fe", "4a", 0, 0.2478, 0], ["Rh", "4b", 0.5, 0.2434, 0], ["S", "8d", 0.0126, 0.2439, 0.7625], ["S", "8d", 0.246, 0.476, 0.9928]], "relaxed_in": "r²SCAN", "starting_structure": "a calculated one from the Open Quantum Materials Database"}, "ground_state": {"method": "r²SCAN", "program": "dft", "energy_above_hull_meV_per_atom": 31, "magnetic_order": "antiferromagnetic"}, "notes_on_the_results": {"notes": ["In the calculated order, spins are opposed in all of the Fe–Fe pairs at 3.42 Å. The real crystal's pattern can be another.", "It is an altermagnet, of d-wave type. No translation or inversion takes one spin's atoms to the other's, but a fourfold screw rotation does. So the two spins' bands are split, with a sign that changes across two surfaces through Γ. Of the orders that were searched, the best that isn't an altermagnet lies within 1 meV per Fe of it, which is too close to rank. That compares the best order of each sort on the structure and k-points of the search's rougher runs, and so leaves out what each gains by relaxing. An order that alternates from cell to cell is no altermagnet. For each of the 5 distinct ways to double the cell, the one that is most like this order was also run, with no atom moved from this order's own relaxed structure. The lowest of those, which alternates across the (001) planes, lies 2.2 meV per Fe higher. The energy that is given for the best other order counts the lowest of the doubled cells too.", "The splittings leave out spin–orbit coupling, and are between each band and the same band of the other spin at its k-point. A mean splitting is over a mesh of 251 k-points that is skewed to keep off the planes where symmetry allows no splitting. The largest splitting found in the top 1 eV of the filled states is 0.25 eV, between −0.40 and −0.16 eV from the valence top, at X. Bands are paired in order of energy, which understates a splitting where they cross."]}, "run_times": {"this_property": ["r²SCAN single point with band energies (28 atoms, 96 k-points, bands at 125 k-points, spin-polarised): 4.0 min on 16 vCPUs (Intel Xeon).", "r²SCAN single point, 6 runs (spin-polarised): from 48 s (28 atoms, 64 k-points) to 4.7 min (56 atoms, 32 k-points) on 16 vCPUs (Intel Xeon), summing to 16 min.", "Together these used 5.3 vCPU-hours."]}}